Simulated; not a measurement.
{"formula": "La2RhPt3Sn4", "space_group": "P-4m2", "property": "Mössbauer parameters", "of": {"nucleus": "119Sn"}, "method": {"name": "r²SCAN", "program": "dft", "known_error": "In our tests its isomer shifts missed 27 measured ones by 0.12 mm/s on average, and its splittings were typically a quarter off, and too large for tin(II)."}, "notes": ["The parameters are for atoms at rest. Velocities are for the γ ray of 23.87 keV. The splitting has the sign of eQVzz, for the excited level's tabulated quadrupole moment Q of −132 mb (Stone, IAEA, INDC(NDS)-0833, 2021). A site's number counts its element's sites in the structure's order.", "The isomer shift is against CaSnO₃ or SnO₂, from the density at the nucleus by a straight line that is fitted to the measured shifts of 27 sites. How well it ranks similar crystals hasn't been tested.", "Spin–orbit coupling is left out, which can move the gradients at and beside Pt and Sn. In our tests it moved some heavy elements' by next to nothing, and Bi's in Bi₂Se₃ by over half."], "values": {"sites": {"Sn1": {"isomer_shift_mm_per_s": 1.59, "quadrupole_splitting_mm_per_s": 0.88, "Vzz_1e21_V_per_m2": -10.6, "asymmetry": 0, "Vzz_axis": "along c"}, "Sn2": {"isomer_shift_mm_per_s": 1.6, "quadrupole_splitting_mm_per_s": 0.87, "Vzz_1e21_V_per_m2": -10.5, "asymmetry": 0, "Vzz_axis": "along c"}, "Sn3": {"isomer_shift_mm_per_s": 1.57, "quadrupole_splitting_mm_per_s": -0.17, "Vzz_1e21_V_per_m2": 1.96, "asymmetry": 0.61, "Vzz_axis": "at right angles to c"}}, "mean_isomer_shift_mm_per_s": 1.58}, "structure": {"cell": {"a": 4.584, "c": 10.709}, "sites": [["La", "2g", 0, 0.5, 0.2454], ["Rh", "1a", 0, 0, 0], ["Pt", "1b", 0.5, 0.5, 0], ["Pt", "2g", 0, 0.5, 0.6304], ["Sn", "1c", 0.5, 0.5, 0.5], ["Sn", "1d", 0, 0, 0.5], ["Sn", "2g", 0, 0.5, 0.8755]], "relaxed_in": "r²SCAN", "starting_structure": "a calculated one from the Alexandria database"}, "ground_state": {"method": "r²SCAN", "program": "dft", "energy_above_hull_meV_per_atom": 16, "magnetic_order": "none"}, "notes_on_the_results": {"notes": ["By Löwdin's projections, Sn1's valence shell holds 1.37 s and 2.80 p electrons, of which the p orbital along the axis of Vzz holds 1.05 electrons, and the two across it 0.87 each on average; Sn2's valence shell holds 1.37 s and 2.80 p electrons, of which the p orbital along the axis of Vzz holds 1.05 electrons, and the two across it 0.88 each on average; Sn3's valence shell holds 1.37 s and 2.87 p electrons, of which the p orbital along the axis of Vzz holds 0.97 electrons, and the two across it 0.95 each on average. These counts move charge from anions to cations, so they compare only between sites with like neighbours, and to about 0.03 electron. In our tests an imbalance of under 0.2 electron followed the gradient poorly. In a few test crystals an s electron was worth about +3.6 mm/s of shift, and a p electron −0.4."]}, "run_times": {"this_property": ["r²SCAN single point with electric field gradients (10 atoms, 1,690 k-points): 31 s on 16 vCPUs (AMD EPYC).", "r²SCAN single point with electric field gradients (10 atoms, 784 k-points): 64 s on 4 vCPUs (AMD EPYC).", "r²SCAN single point (10 atoms, 384 k-points): 47 s on 4 vCPUs (AMD EPYC).", "Together these used 16 vCPU-minutes."]}}